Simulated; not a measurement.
{"formula": "Rb4ScNp3Te8", "space_group": "R-3m", "property": "magnetic ground state among collinear orders", "method": {"name": "r²SCAN+rVV10", "program": "dft", "known_error": "On compounds of Ce, Yb and the actinides in our tests, it told rightly whether a magnet has a net moment or is an antiferromagnet in 29 of 41, and gave moments to 30 of 43 that have no magnetic order."}, "notes": ["The moments are spins alone, and a site's is that within a sphere whose radius is about 0.4 of its atom's shortest bond.", "A label such as Te1 counts that element's sites, in the structure's order.", "The values with spin–orbit coupling rest on a further run, with no atom moved and the spins started along c. All the others leave it out. A small change in an actinide's spin doesn't show that the coupling matters little.", "A partly filled 5f shell has several states in r²SCAN, and a calculation can end in one that is up to 0.1 eV per atom above the lowest, with another gap and another ranking of the magnetic orders.", "The moments on neptunium are the spins alone, without the orbital moment, which opposes the spin and is usually as large or larger. The real moments on neptunium, and their order, may be quite different, or they may vanish.", "The ground state's two gaps alone don't show whether spin–orbit coupling has inverted the bands.", "With moments on an open 5f shell, the gap in r²SCAN+rVV10 was typically one to two thirds of HSE06's in our tests, both without spin–orbit coupling, which may narrow them.", "With spin–orbit coupling a gap in r²SCAN+rVV10 is usually too narrow, unless the bands are inverted, so it needn't be nearer the real one than the gap without."], "caution": "Some of these results are doubtful; see the notes after them.", "structure": {"cell": {"a": 9.082, "c": 25.251}, "sites": [["Rb", "3a", 0, 0, 0], ["Rb", "9e", 0.5, 0, 0], ["Sc", "3b", 0, 0, 0.5], ["Np", "9d", 0.5, 0, 0.5], ["Te", "6c", 0, 0, 0.2364], ["Te", "18h", 0.1586, 0.8414, 0.5666]], "relaxed_in": "r²SCAN+rVV10", "starting_structure": "a calculated one from the Alexandria database"}, "values": {"magnetic_order": "ferromagnetic", "kind_of_order_is_decided_in_this_method": false, "net_moment_μB_per_formula_unit": 12.0, "magnetisation_T": 0.23, "site_moments_μB": {"Sc": 0.03, "Np": 3.85, "Te1": -0.06, "Te2": -0.03}, "with_spin_orbit": {"sizes_of_spin_moments_μB": {"Np": 3.71}, "net_spin_moment_μB_per_formula_unit": 11.65}, "without_it_on_the_same_k_points": {"sizes_of_spin_moments_μB": {"Np": 3.85}, "net_spin_moment_μB_per_formula_unit": 12.0}}, "ground_state": {"method": "r²SCAN+rVV10", "program": "dft", "energy_above_hull_meV_per_atom": 11}, "notes_on_the_results": {"notes": ["By their coarse meshes of k-points, the list's energies can be several meV off.", "The magnetic order is undecided, since the lowest states are too close to rank with confidence. One of them has opposed spins and no net moment, and the values are for another.", "This is the lowest state found from six collinear starts. The list's distances and energies, per Np, are from rougher runs with fewer k-points, on the structure relaxed from parallel spins. With the full k-points, and relaxed only where that promised a gain, the best other state lies within 0.1 meV per Np of it. The gap depends on the order: in r²SCAN+rVV10 and on the same k-points, another state, with opposed spins and no net moment, has a gap that is 0.10 eV wider. The list leaves out further states, from +82 up."]}}